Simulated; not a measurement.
{"formula": "BaY2Te4", "space_group": "Cmcm", "property": "lattice thermal conductivity", "of": {"temperature_K": 600}, "method": {"name": "the phonons' Boltzmann equation with three-phonon, four-phonon and isotope scattering, and wave-like tunnelling between branches, on forces from r²SCAN+rVV10", "program": "The DFT code, phono3py 4.13 and FourPhonon 1.3, with our own scripts for the force constants", "known_error": "In our test of r²SCAN near 300 K on 7 crystals with such strongly damped phonons, it was typically a factor of 1.4 from the measured value, and mostly too low."}, "notes": ["The crystal is taken as perfectly ordered, and any mixing of its elements on one kind of site, as in a solid solution, would usually lower the conductivity, and greatly if their masses differ widely.", "The conductivity is a mean over directions, for the perfect lattice as it is at 0 K, whether or not that survives to this temperature.", "The force constants were fitted to the forces in 100 randomly displaced supercells, with Born charges found by perturbation theory with r²SCAN.", "The strongest bonds set the cubic forces' share, which says little of a loosely held atom.", "The carriers' medians are weighted by the heat that each mode carries, and that of the free path needn't be the product of the other two. These medians follow whichever modes still carry the heat, so more scattering can raise them.", "Branches are counted from the lowest at each wavevector.", "The phonons' mesh has 650 wavevectors, and a listed mode's share of the heat is that of all its equivalent wavevectors together. The modes nearest Γ also stand for the longer waves that the mesh misses, so their shares, and those of the lowest frequencies, depend on the mesh. The four-phonon rates are sampled at random, so the lifetime and share of a mode that is scattered mostly that way can be far off.", "Tunnelling between branches is in the conductivity, and is left out of the shares of the heat and of the medians.", "An element's sites are numbered in the order in which the structure lists them.", "Wavevectors q are in the reciprocal axes of the conventional cell.", "The values leave out spin–orbit coupling.", "The remaining notes are on the crystal's structure and ground state.", "Without spin–orbit coupling, a narrow gap in r²SCAN+rVV10 of a compound of Sb, Te, Hg or Tl can be too wide as well as too narrow.", "With spin–orbit coupling a gap in r²SCAN+rVV10 is usually too narrow, so it needn't be nearer the real one than the gap without."], "caution": "Some of these results are doubtful; see the notes after them.", "values": {"conductivity_W_per_m_K": 0.65, "conductivity_by_axis_W_per_m_K": {"a": 0.88, "b": 0.58, "c": 0.5}, "isotopically_pure_conductivity_W_per_m_K": 0.66, "conductivity_in_100_nm_grains_W_per_m_K": 0.6, "conductivity_by_axis_within_one_100_nm_grain_W_per_m_K": {"a": 0.81, "b": 0.51, "c": 0.46}, "frequency_below_which_heat_is_carried_in_100_nm_grains_cm-1": {"50%": 52, "90%": 123}, "percent_of_heat_by_the_lowest_three_branches_in_100_nm_grains": 26, "lattice_thermal_diffusivity_mm2_per_s": 0.56, "isochoric_heat_capacity_MJ_per_m3_K": 1.16, "heat_carriers": {"median_free_path_nm": 3.6, "median_speed_km_per_s": 1.4, "median_lifetime_ps": 2.8, "percent_of_heat_capacity_that_carries_half_the_heat": 3.1}, "frequency_below_which_heat_is_carried_cm-1": {"50%": 45, "90%": 117}, "percent_of_heat_by_frequency_cm-1": {"0 to 20": 18, "20 to 40": 28, "40 to 60": 16, "60 to 80": 15, "80 to 100": 8, "100 to 120": 6, "120 to 140": 3, "140 to 160": 3, "over 160": 4}, "percent_of_heat_by_branch": {"1": 7, "2": 13, "3": 10, "4": 15, "5": 4, "6": 3, "7 to 42": 48}, "modes_that_carry_the_most_heat": [{"branch": 3, "at": "q = (0, 1/5, 0)", "equivalent_wavevectors": 2, "frequency_cm-1": 15, "speed_km_per_s": 3.3, "lifetime_ps": 38, "percent_of_heat": 3.8}, {"branch": 4, "at": "q = (1/13, 0, 0)", "equivalent_wavevectors": 2, "frequency_cm-1": 21, "speed_km_per_s": 3.7, "lifetime_ps": 21, "percent_of_heat": 3.5}, {"branch": 4, "at": "q = (1/13, 1/5, 0)", "equivalent_wavevectors": 4, "frequency_cm-1": 28, "speed_km_per_s": 3.7, "lifetime_ps": 8.8, "percent_of_heat": 2.3}, {"branch": 4, "at": "q = (1/13, 1/5, 1/5)", "equivalent_wavevectors": 8, "frequency_cm-1": 32, "speed_km_per_s": 3.2, "lifetime_ps": 6.2, "percent_of_heat": 2.1}, {"branch": 4, "at": "q = (1/13, 0, 1/5)", "equivalent_wavevectors": 4, "frequency_cm-1": 27, "speed_km_per_s": 3.5, "lifetime_ps": 8.3, "percent_of_heat": 1.9}, {"branch": 2, "at": "q = (0, 0, 1/5)", "equivalent_wavevectors": 2, "frequency_cm-1": 9, "speed_km_per_s": 2.0, "lifetime_ps": 42, "percent_of_heat": 1.5}, {"branch": 1, "at": "q = (0, 1/5, 1/5)", "equivalent_wavevectors": 4, "frequency_cm-1": 10, "speed_km_per_s": 1.5, "lifetime_ps": 34, "percent_of_heat": 1.2}, {"branch": 2, "at": "q = (0, 1/5, 1/5)", "equivalent_wavevectors": 4, "frequency_cm-1": 14, "speed_km_per_s": 2.2, "lifetime_ps": 14, "percent_of_heat": 1.2}], "heat_capacity_weighted_anharmonic_linewidth_percent_of_frequency": 6.0, "that_linewidth_without_four_phonon_scattering_percent": 3.0, "cubic_forces_at_classical_thermal_displacements_percent_of_harmonic": 29, "four_phonon_percent_of_heat_carrying_phonons_scattering": 29, "tunnelling_percent_of_conductivity": 29}, "structure": {"cell": {"a": 4.476, "b": 14.545, "c": 15.217}, "sites": [["Ba", "4c", 0, 0.1104, 0.25], ["Y", "8f", 0, 0.3651, 0.0657], ["Te", "4a", 0, 0, 0], ["Te", "4c", 0, 0.4349, 0.25], ["Te", "8f", 0, 0.2694, 0.6141]], "relaxed_in": "r²SCAN+rVV10", "starting_structure": "a calculated one from the Alexandria database"}, "ground_state": {"method": "r²SCAN+rVV10", "program": "dft", "energy_above_hull_meV_per_atom": 28, "magnetic_order": "none"}, "notes_on_the_results": {"notes": ["The conductivity would be 48% higher without four-phonon scattering, and 1% lower in the relaxation-time approximation.", "Our own correction for the longest sound waves, which phono3py's mesh samples poorly, gives 7% of the conductivity.", "The grains' walls are taken to scatter every phonon. The conductivity in grains includes 0.19 W/(m K) of tunnelling, which was calculated again with the walls' scattering added to the modes' widths. The values by axis within one grain include tunnelling.", "Tunnelling isn't calculated again for the mean values without four-phonon scattering and with one isotope of each element, but is held at 0.19 W/(m K).", "By the fitted force constants, the lowest optical mode at Γ is 14 cm⁻¹, with 65% of its kinetic energy on Te (36% on Te1 and 27% on Te3), 18% on Ba and 17% on Y; and the lowest mode of the waves that double the cell, at q = (0, 0, 1/2), is 16 cm⁻¹, moving the atoms mostly along b, with 64% of its kinetic energy on Te (32% on Te3 and 23% on Te1), 22% on Y and 14% on Ba. Under 40 cm⁻¹ the fit can be off by tens of cm⁻¹, and can hide a weak instability. A mode can be low because its atoms are heavy, so these shares needn't show which atom is held most loosely.", "At 600 K its phonons are strongly damped. Heat then also shifts their frequencies, which is left out, and can change the value by a third or more.", "A separate calculation of its harmonic spectrum, by frozen waves, found no imaginary mode at its own wavevectors.", "The remaining notes are on the crystal's structure and ground state.", "The crystal lies 28 meV per atom above another structure of this formula, a measured one (COD 1521658) in space group Pnma."]}, "run_times": {"this_property": ["Drawing of randomly displaced supercells: 1 s on 4 vCPUs (AMD EPYC).", "r²SCAN+rVV10 single point, 104 runs: from 7 s (42 atoms, 4 k-points) to 1.7 min (70 atoms, 12 k-points) on 16 vCPUs, summing to 44 min.", "r²SCAN DFPT permittivity and Born charges with their ground state (14 atoms, 48 k-points, 288-point k-mesh for the density and further k-points of its own for the field's response): 3.5 min on 16 vCPUs (Intel Xeon).", "phono3py and FourPhonon, phonon Boltzmann transport with three-phonon scattering and randomly sampled four-phonon processes, after a fit of force constants to given forces (14 atoms, 650 three-phonon q-points): 4.2 min on 16 vCPUs (Intel Xeon).", "Together these used 14 vCPU-hours."]}}